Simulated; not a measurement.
{"formula": "RhIrBi6", "space_group": "P-1", "property": "orbital make-up of the electronic states", "method": {"name": "r²SCAN+rVV10, with Löwdin's projections of the states", "program": "our DFT code", "known_error": "In our tests on 61 crystals, our DFT code and VASP agreed within 0.05 eV on a centre and 1 point on a share nine times in ten, but another choice of orbitals often changes a share by 10 to 60% of itself, and typically moves a centre by 0.1 eV, or by 0.3 for an early metal's d and 0.7 for a metal's p."}, "notes": ["Our DFT code projects the states on free atoms' orbitals, made orthogonal by Löwdin's method, and our own script averages over energy, so counts and shares are approximate.", "A shell's centre is the mean energy of the middle 80% of its filled states, over all its element's atoms, and its marks are the means around their 10% and 90% points. Its count includes its share of the bonds, so a formally empty shell has one too.", "Energies are from the Fermi level, and states are counted down to −12 eV, or −17 for Bi 6s and Bi 6p. A shell may have gaps between its marks, so its centre is a mean and needn't be a level. Weight in a distant band can pull a mark far out, and the centre too.", "Densities of states are of both spins, and are converged to about 5%, except beside narrow peaks and in dips. Those at the Fermi level are averaged over about 0.1 eV, so beside a steep edge they take in its tail.", "The rest of the states lies in shells that aren't named, such as most elements' outer s, or in no orbital, as between the atoms. Most metals' empty p shells aren't projected on, so their neighbours' counts and shares take in part of that weight.", "These states are calculated without spin–orbit coupling, which would split Bi 6p and Ir 5d."], "caution": "The crystal's structure or ground state is in some doubt; see the notes after the results.", "values": {"filled_shells": {"Rh 4d": {"electrons_per_atom": 8.5, "centre_eV": -2.42, "lower_mark_eV": -4.1, "upper_mark_eV": -1.1}, "Ir 5d": {"electrons_per_atom": 8.2, "centre_eV": -2.63, "lower_mark_eV": -4.4, "upper_mark_eV": -1.1}, "Bi 6s": {"electrons_per_atom": 1.8, "centre_eV": -11.01, "lower_mark_eV": -12.6, "upper_mark_eV": -6.9}, "Bi 6p": {"electrons_per_atom": 3.1, "centre_eV": -2.94, "lower_mark_eV": -6.6, "upper_mark_eV": -0.7}}, "states_at_the_fermi_level_per_eV_per_atom": 0.47, "mean_states_per_eV_per_atom_in_ranges_from_the_fermi_level": {"−1.5 to 0 eV": 0.68, "−0.3 to 0 eV": 0.44, "0 to 0.3 eV": 0.38, "0 to 1.5 eV": 0.43}, "shares_at_the_fermi_level_percent": {"Bi 6p": 61, "Rh 4d": 15, "Ir 5d": 13, "Bi 6s": 7, "the rest": 4}, "states_at_the_fermi_level_per_eV_per_atom_of_its_element": {"Rh 4d": 0.57, "Ir 5d": 0.5, "Bi 6s": 0.042, "Bi 6p": 0.38}}, "structure": {"cell": {"a": 5.679, "b": 6.627, "c": 6.957, "alpha": 72.22, "beta": 67.17, "gamma": 65.51}, "sites": [["Rh", "1a", 0, 0, 0], ["Ir", "1h", 0.5, 0.5, 0.5], ["Bi", "2i", 0.064, 0.4025, 0.8058], ["Bi", "2i", 0.2297, 0.9138, 0.3118], ["Bi", "2i", 0.4905, 0.7335, 0.7696]], "relaxed_in": "r²SCAN+rVV10", "starting_structure": "a calculated one from the Alexandria database"}, "ground_state": {"method": "r²SCAN+rVV10", "program": "our DFT code", "energy_above_hull_meV_per_atom": 102, "magnetic_order": "none"}, "notes_on_the_results": {"notes": ["Within 1.5 eV of the Fermi level the density of states, per eV and atom and averaged over about 0.1 eV, is highest (1.00) at −1.05 eV. Within 1.5 eV of the Fermi level it is lowest (0.33) at +0.30 eV.", "The remaining notes are on the crystal's structure and ground state.", "The crystal lies 102 meV per atom above another structure of this formula, one from Alexandria in space group C2/m."]}, "run_times": {"this_property": ["Our DFT code, r²SCAN+rVV10 single point with density of states (8 atoms, 252 k-points, 1,573-point k-mesh for the density of states): 43 s on 16 vCPUs (AMD EPYC)."]}}